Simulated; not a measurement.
{"formula": "Na3Y2BiSe6", "space_group": "C2/m", "property": "band gap", "method": {"name": "HSE06, without phonons or spin–orbit coupling, but for the values that name the coupling", "program": "dft", "known_error": "In our tests on 56 compounds of Tl, Pb or Bi, HSE06 without spin–orbit coupling missed the measured gap by 0.5 eV on average, and was usually too wide."}, "notes": ["HSE06's band edges were sought on its k-mesh, at points where the ground state's bands lie at or near their edges, and where its own levels pointed to a narrower gap. So a place that symmetry doesn't fix is usually taken from those bands, and is only rough.", "The change that spin–orbit coupling makes to the gap is from HSE06 made self-consistent with it.", "In our tests on 16 gaps under 4 eV, HSE06 with the coupling was 0.2 eV narrower than measured on average, and it can be 1 eV narrower in an ionic crystal.", "Coordinates of k are in the reciprocal axes of the conventional cell."], "structure": {"cell": {"a": 7.176, "b": 12.43, "c": 7.288, "beta": 109.17}, "sites": [["Na", "2a", 0, 0, 0], ["Na", "4g", 0, 0.3374, 0], ["Y", "4h", 0, 0.1672, 0.5], ["Bi", "2d", 0, 0.5, 0.5], ["Se", "4i", 0.2385, 0, 0.7351], ["Se", "8j", 0.2486, 0.3302, 0.736]], "relaxed_in": "r²SCAN+rVV10", "starting_structure": "a calculated one from the Alexandria database"}, "values": {"band_gap_eV": 3.16, "gap_type": "indirect", "valence_top_at": "near k = (0.17, 0.25, 0.17)", "conduction_bottom_at": "zone-boundary point k = (0, 1, 0)", "least_direct_gap_eV": 3.51, "least_direct_gap_at": "zone-boundary point k = (0, 1, 0)", "band_gap_with_spin_orbit_eV": 2.62, "least_direct_gap_with_spin_orbit_eV": 2.71}, "ground_state": {"method": "r²SCAN+rVV10", "program": "dft", "energy_above_hull_meV_per_atom": 2, "band_gap_eV": 2.75, "band_gap_with_spin_orbit_eV": 2.29, "magnetic_order": "none"}, "run_times": {"this_property": ["HSE06 single point with band energies, 2 runs (12 atoms): 17 s (18 k-points, bands at 3 k-points) and 43 s (36 k-points, bands at 7 k-points) on 16 vCPUs (Intel Xeon).", "HSE06+SOC single point with band energies (12 atoms, 18 k-points, bands at 3 k-points): 2.5 min on 32 vCPUs (Intel Xeon).", "Together these used 97 vCPU-minutes."]}}